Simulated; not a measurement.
{"formula": "NbTcO4", "space_group": "I4_1md", "property": "magnetocrystalline anisotropy and orbital moments", "method": {"name": "r²SCAN with spin–orbit coupling, in the projected form, by second variation, without the spins' canting", "program": "dft", "known_error": "Our tests hardly cover such a crystal, and so don't give its error. r²SCAN has no unique form for spins that can tilt. On 60 random magnets with small cells, in the DFT code but with older PAW data and coarser k-meshes, the spin–orbit part in its multicollinear form, which we trust less, differed from the projected form's by a median of 21%, and had the other sign for 6."}, "notes": ["With 4d and 5d ions we have set three insulators against measurements, whose sizes are uncertain by a factor of two or three. For SrRu₂O₆ and NaOsO₃ r²SCAN gave the measured easy axis, but a smaller size, by up to about five times, or fifteen with canting left out. For (NH₄)₂ReF₆, with rubidium standing in for its ammonium, it gave about twice the size that a powder's susceptibility suggests, and the other sign.", "The anisotropy is for 0 K, and includes the dipolar energy. We haven't tested the orbital moments against measurements.", "The remaining notes are on the crystal's structure and ground state.", "r²SCAN can choose the wrong magnetic order, or give one to a crystal that really has none."], "caution": "The crystal's structure or ground state is in some doubt; see the notes after the results.", "structure": {"cell": {"a": 6.864, "c": 5.757}, "sites": [["Nb", "4a", 0, 0, 0], ["Tc", "4a", 0, 0, 0.466], ["O", "8b", 0, 0.285, 0.4746], ["O", "8b", 0, 0.2972, 0.9822]], "relaxed_in": "r²SCAN", "starting_structure": "a calculated one from the Alexandria database"}, "values": {"anisotropy_constant_MJ_per_m3": 2.18, "anisotropy_energy_meV_per_magnetic_atom": 0.92, "easy_axis": "c", "direction_is_clear_of_the_known_error": null, "orbital_moments_μB": {"spins along c": {"Nb": -0.003, "Tc": -0.024}, "spins along a": {"Nb": -0.005, "Tc": -0.012}}}, "ground_state": {"method": "r²SCAN", "program": "dft", "energy_above_hull_meV_per_atom": 8, "magnetic_order": "antiferromagnetic"}, "notes_on_the_results": {"notes": ["In the calculated order, spins are opposed in all of the Tc–Tc pairs at 3.72 Å. The real crystal's pattern can be another.", "These values may be far off, even in sign, since it is an insulator whose Tc has a d orbital of the minority spin that is 72% full.", "Spin–orbit coupling is added to the collinear state by second variation. In r²SCAN the spin moments within atomic spheres are Nb ±0.10, Tc ±1.03 μB. Without spin–orbit coupling, and on a rough k-mesh, the gap is about 1.0 eV.", "The easy axis comes out as c. Spins at right angles to it, along a, cost 0.92 meV per magnetic atom more, so K = 2.18 MJ/m³, to within about 0.01 from the k-points and their smearing.", "In meV per magnetic atom, the energy along a less that along c is made of +0.92 from spin–orbit coupling in second variation and +0.00 from the dipolar fields between the atoms (without a sample's shape). Half the change in each element's spin–orbit energy is Nb +0.03, Tc +0.90, O +0.01. That splits what two elements cause together equally between them, and would add up to the first part if second order were exact.", "Orbital moments are means over a site's atoms, projected on orthogonalised (Löwdin) atomic orbitals, in second variation, and positive where parallel to the atom's spin.", "The dipolar part is summed over the spin density of the run without spin–orbit coupling. It leaves out each atom's field on itself, taking an atom to be all the points that lie nearest to it.", "In its projected form, r²SCAN sees the spin density only along the direction that is being tested, so a tilt of the spins away from that direction has no exchange field. Symmetry lets the spins cant when they lie along some of these directions. The projected form leaves out the energy of that canting, which can exceed the whole anisotropy, and reverse its sign. Second variation in the multicollinear form, which includes canting but can also give an ion a false anisotropy, above all one of spin ½, would make the whole energy along a less that along c +0.82 meV per magnetic atom, in place of +0.92.", "The finest k-mesh has 512 points, with a smearing of 0.05 eV. The directions are compared by their free energies at that smearing. The PAW data and the cutoff, of 594 eV, are the defaults of the DFT code.", "The remaining notes are on the crystal's structure and ground state.", "Without a U, the gap in r²SCAN of a compound with moments on an open d shell can be several times too narrow."]}, "run_times": {"this_property": ["r²SCAN single point (12 atoms, 4×4×4 k-mesh, spin-polarised): 19 s on 4 vCPUs (Intel Xeon).", "NumPy and SciPy, dipolar sum over the spin density: 8 s on 4 vCPUs (Intel Xeon).", "r²SCAN single point with force-theorem magnetic anisotropy, continued from the converged state, 2 runs (12 atoms, 4×4×4 k-mesh, 8×8×8 k-mesh for the non-self-consistent bands, spin-polarised): 2.0 to 2.4 min each on 4 vCPUs (Intel Xeon).", "Together these used 19 vCPU-minutes."]}}